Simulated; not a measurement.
{"material": "amorphous Si₀.₈La₀.₂O₁.₆₃N₀.₁₈ on GaN", "family": "amorphous insulators on GaN and silicon carbide", "design": {"channel": "GaN", "host": "Si", "guest": "La", "share": 0.2, "nitrogen": 0.1}, "what": "one periodic stack of amorphous Si₀.₈La₀.₂O₁.₆₃N₀.₁₈ and GaN(0001), with two interfaces", "formula": "Ga120La8H18N128O73Si32", "method": "Quenched from the melt with the learned potential PET-MAD, and partly relaxed in r²SCAN with the channel's inner planes held. The barriers use this stack's line-up, HSE06 edges for the channel, and dielectric-dependent PBE0 edges for the vibrating glass. The channel is two mirrored halves, whose backs are capped with hydrogen and face each other across a gap.", "check_against_measurements": {"summary": "Barriers for holes were compared with 18 photoemission values from three groups, mostly of simple oxides on GaN. A change of insulator within one group's values was 0.63 eV off, against 1.03 eV for predicting no change, but among the metal oxides alone it was hardly better than predicting no change. Barriers for electrons failed the same check (1.6 eV off, no better than no change), and oxynitrides, the interface's own dipole and the other properties are unchecked.", "properties": {"barrier for holes": {"bar": "missed, with an error in a change of 0.63 eV, where 0.5 was allowed and predicting no change gives 1.03", "least_change_taken_as_resolved": "0.65 eV"}}, "failed": {"barrier for electrons": "an error in a change of 1.63 eV, against a bar of 0.50 and 1.60 for predicting no change"}}, "known_limit": "Against 12 measured cases on GaN and SiC, ten of this method's conduction edges were within about 0.8 eV, as often high as low. MgO's was about 3 eV too low, and that of an oxide of Al and Ti 1.5 eV too high. So a change in the barrier for electrons between insulators was no better than predicting none.", "caveats": ["By our own rule, a cell is partly crystallised if its cations' strongest Bragg peak is over half a perfect crystal's. Glassy ones have 0.15 to 0.4 of it, and some lie between.", "The hybrid's gaps of these glasses can miss those of real films by about 2 eV either way. Silica's is 9.9 eV against a measured 8.9 (Afanas'ev and Stesmans, 2000), and MgO's barriers on GaN are 2.3 eV for holes and 0.1 for electrons, against a measured 1.2 and 2.8 (Supardan and colleagues, 2019)."], "against_photoemission": "This very pair wasn't compared. In the check's SiO₂ on GaN, the barrier for holes is within 0.1 eV of the median of 2 series of measurements (whose values span 1.2 eV). Nitrogen moves the valence edge, and this design may miss by another amount.", "quench_ps": 13.8, "partly_crystallised": false, "strongest_bragg_peak_of_the_cations": 0.171, "barriers_ev": {"electrons": 3.049, "holes": 1.285}, "r2scan_gap_at_one_k_point_ev": 1.755, "largest_force_left_ev_angstrom": 0.066, "structure_from_learned_potential": {"lattice_angstrom": [[9.567, 5.524, 0.0], [-9.567, 5.524, 0.0], [0.0, 0.0, 45.464]], "sites_fractional": [["Ga", 0.0027, 0.4985, 0.6159], ["Ga", 0.1631, 0.8295, 0.6191], ["Ga", 0.9928, 0.0146, 0.6182], ["Ga", 0.1748, 0.3403, 0.6192], ["Ga", 0.3367, 0.6766, 0.6175], ["Ga", 0.3312, 0.1624, 0.6188], ["Ga", 0.5034, 0.4982, 0.6157], ["Ga", 0.6623, 0.8252, 0.6154], ["Ga", 0.5068, 0.0039, 0.6177], ["Ga", 0.6712, 0.3313, 0.6137], ["Ga", 0.834, 0.6652, 0.6168], ["Ga", 0.8473, 0.1594, 0.6168], ["N", 0.1664, 0.6665, 0.6026], ["N", 0.3332, 0.9968, 0.6047], ["N", 0.1689, 0.1703, 0.6042], ["N", 0.3394, 0.5084, 0.6033], ["N", 0.5037, 0.8381, 0.602], ["N", 0.4995, 0.3269, 0.6032], ["N", 0.6687, 0.6624, 0.6022], ["N", 0.8236, 0.9877, 0.6], ["N", 0.6791, 0.1675, 0.6028], ["N", 0.8364, 0.501, 0.6016], ["N", 0.9998, 0.8416, 0.6063], ["N", 0.0065, 0.3332, 0.6035], ["Ga", 0.1672, 0.6669, 0.56], ["Ga", 0.3333, 0.9994, 0.561], ["Ga", 0.167, 0.1675, 0.5608], ["Ga", 0.3336, 0.5014, 0.5605], ["Ga", 0.5006, 0.8341, 0.5598], ["Ga", 0.4991, 0.3319, 0.5599], ["Ga", 0.6672, 0.6664, 0.5596], ["Ga", 0.8321, 0.9984, 0.5586], ["Ga", 0.6685, 0.1658, 0.5599], ["Ga", 0.8341, 0.5005, 0.5593], ["Ga", 0.0002, 0.8352, 0.5613], ["Ga", 0.0011, 0.3332, 0.5603], ["N", 0.0, 0.5, 0.5459], ["N", 0.1667, 0.8333, 0.5459], ["N", 0.0, 0.0, 0.5459], ["N", 0.1667, 0.3333, 0.5459], ["N", 0.3333, 0.6667, 0.5459], ["N", 0.3333, 0.1667, 0.5459], ["N", 0.5, 0.5, 0.5459], ["N", 0.6667, 0.8333, 0.5459], ["N", 0.5, 0.0, 0.5459], ["N", 0.6667, 0.3333, 0.5459], ["N", 0.8333, 0.6667, 0.5459], ["N", 0.8333, 0.1667, 0.5459], ["Ga", 0.0, 0.5, 0.5029], ["Ga", 0.1667, 0.8333, 0.5029], ["Ga", 0.0, 0.0, 0.5029], ["Ga", 0.1667, 0.3333, 0.5029], ["Ga", 0.3333, 0.6667, 0.5029], ["Ga", 0.3333, 0.1667, 0.5029], ["Ga", 0.5, 0.5, 0.5029], ["Ga", 0.6667, 0.8333, 0.5029], ["Ga", 0.5, 0.0, 0.5029], ["Ga", 0.6667, 0.3333, 0.5029], ["Ga", 0.8333, 0.6667, 0.5029], ["Ga", 0.8333, 0.1667, 0.5029], ["N", 0.1667, 0.6667, 0.4888], ["N", 0.3333, 1.0, 0.4888], ["N", 0.1667, 0.1667, 0.4888], ["N", 0.3333, 0.5, 0.4888], ["N", 0.5, 0.8333, 0.4888], ["N", 0.5, 0.3333, 0.4888], ["N", 0.6667, 0.6667, 0.4888], ["N", 0.8333, 1.0, 0.4888], ["N", 0.6667, 0.1667, 0.4888], ["N", 0.8333, 0.5, 0.4888], ["N", 0.0, 0.8333, 0.4888], ["N", 1.0, 0.3333, 0.4888], ["Ga", 0.1667, 0.6667, 0.4458], ["Ga", 0.3333, 1.0, 0.4458], ["Ga", 0.1667, 0.1667, 0.4458], ["Ga", 0.3333, 0.5, 0.4458], ["Ga", 0.5, 0.8333, 0.4458], ["Ga", 0.5, 0.3333, 0.4458], ["Ga", 0.6667, 0.6667, 0.4458], ["Ga", 0.8333, 1.0, 0.4458], ["Ga", 0.6667, 0.1667, 0.4458], ["Ga", 0.8333, 0.5, 0.4458], ["Ga", 0.0, 0.8333, 0.4458], ["Ga", 1.0, 0.3333, 0.4458], ["N", 0.0, 0.5, 0.4317], ["N", 0.1667, 0.8333, 0.4317], ["N", 0.0, 0.0, 0.4317], ["N", 0.1667, 0.3333, 0.4317], ["N", 0.3333, 0.6667, 0.4317], ["N", 0.3333, 0.1667, 0.4317], ["N", 0.5, 0.5, 0.4317], ["N", 0.6667, 0.8333, 0.4317], ["N", 0.5, 0.0, 0.4317], ["N", 0.6667, 0.3333, 0.4317], ["N", 0.8333, 0.6667, 0.4317], ["N", 0.8333, 0.1667, 0.4317], ["Ga", 0.0, 0.5, 0.3886], ["Ga", 0.1667, 0.8333, 0.3886], ["Ga", 0.0, 0.0, 0.3886], ["Ga", 0.1667, 0.3333, 0.3886], ["Ga", 0.3333, 0.6667, 0.3886], ["Ga", 0.3333, 0.1667, 0.3886], ["Ga", 0.5, 0.5, 0.3886], ["Ga", 0.6667, 0.8333, 0.3886], ["Ga", 0.5, 0.0, 0.3886], ["Ga", 0.6667, 0.3333, 0.3886], ["Ga", 0.8333, 0.6667, 0.3886], ["Ga", 0.8333, 0.1667, 0.3886], ["N", 0.1667, 0.6667, 0.3746], ["N", 0.3333, 1.0, 0.3746], ["N", 0.1667, 0.1667, 0.3746], ["N", 0.3333, 0.5, 0.3746], ["N", 0.5, 0.8333, 0.3746], ["N", 0.5, 0.3333, 0.3746], ["N", 0.6667, 0.6667, 0.3746], ["N", 0.8333, 1.0, 0.3746], ["N", 0.6667, 0.1667, 0.3746], ["N", 0.8333, 0.5, 0.3746], ["N", 0.0, 0.8333, 0.3746], ["N", 1.0, 0.3333, 0.3746], ["H", 0.3333, 1.0, 0.3521], ["H", 0.1667, 0.1667, 0.3521], ["H", 0.3333, 0.5, 0.3521], ["H", 0.5, 0.8333, 0.3521], ["H", 0.6667, 0.6667, 0.3521], ["H", 0.6667, 0.1667, 0.3521], ["H", 0.8333, 0.5, 0.3521], ["H", 0.0, 0.8333, 0.3521], ["H", 1.0, 0.3333, 0.3521], ["Ga", 0.0018, 0.4995, 0.0012], ["Ga", 0.1726, 0.8353, 0.004], ["Ga", 0.0037, 0.0001, 0.005], ["Ga", 0.1716, 0.3355, 0.9995], ["Ga", 0.3359, 0.6673, 0.0054], ["Ga", 0.3253, 0.1577, 0.9995], ["Ga", 0.5011, 0.5016, 0.0006], ["Ga", 0.6641, 0.8294, 0.0015], ["Ga", 0.5048, 0.9995, 0.9999], ["Ga", 0.658, 0.3275, 0.9981], ["Ga", 0.8296, 0.6608, 0.0027], ["Ga", 0.8426, 0.1738, 0.9943], ["N", 0.1667, 0.6668, 0.0164], ["N", 0.3397, 0.0014, 0.0149], ["N", 0.166, 0.1672, 0.0154], ["N", 0.3337, 0.5, 0.0155], ["N", 0.5018, 0.8349, 0.0166], ["N", 0.4928, 0.3283, 0.0136], ["N", 0.666, 0.6659, 0.0158], ["N", 0.8355, 0.0023, 0.0115], ["N", 0.6738, 0.1674, 0.0117], ["N", 0.8297, 0.4912, 0.0138], ["N", 0.0012, 0.8315, 0.0143], ["N", 0.0037, 0.3329, 0.0132], ["Ga", 0.1662, 0.666, 0.0586], ["Ga", 0.3357, 0.0014, 0.0576], ["Ga", 0.1682, 0.1683, 0.0579], ["Ga", 0.3334, 0.4991, 0.0579], ["Ga", 0.5005, 0.8344, 0.0584], ["Ga", 0.4993, 0.3326, 0.0566], ["Ga", 0.6656, 0.6663, 0.0579], ["Ga", 0.8326, 0.0014, 0.0566], ["Ga", 0.6687, 0.1674, 0.0557], ["Ga", 0.8323, 0.4973, 0.057], ["Ga", 0.9998, 0.8325, 0.0582], ["Ga", 0.0002, 0.3323, 0.0563], ["N", 0.0, 0.5, 0.0712], ["N", 0.1667, 0.8333, 0.0712], ["N", 0.0, 0.0, 0.0712], ["N", 0.1667, 0.3333, 0.0712], ["N", 0.3333, 0.6667, 0.0712], ["N", 0.3333, 0.1667, 0.0712], ["N", 0.5, 0.5, 0.0712], ["N", 0.6667, 0.8333, 0.0712], ["N", 0.5, 0.0, 0.0712], ["N", 0.6667, 0.3333, 0.0712], ["N", 0.8333, 0.6667, 0.0712], ["N", 0.8333, 0.1667, 0.0712], ["Ga", 0.0, 0.5, 0.1143], ["Ga", 0.1667, 0.8333, 0.1143], ["Ga", 0.0, 0.0, 0.1143], ["Ga", 0.1667, 0.3333, 0.1143], ["Ga", 0.3333, 0.6667, 0.1143], ["Ga", 0.3333, 0.1667, 0.1143], ["Ga", 0.5, 0.5, 0.1143], ["Ga", 0.6667, 0.8333, 0.1143], ["Ga", 0.5, 0.0, 0.1143], ["Ga", 0.6667, 0.3333, 0.1143], ["Ga", 0.8333, 0.6667, 0.1143], ["Ga", 0.8333, 0.1667, 0.1143], ["N", 0.1667, 0.6667, 0.1283], ["N", 0.3333, 1.0, 0.1283], ["N", 0.1667, 0.1667, 0.1283], ["N", 0.3333, 0.5, 0.1283], ["N", 0.5, 0.8333, 0.1283], ["N", 0.5, 0.3333, 0.1283], ["N", 0.6667, 0.6667, 0.1283], ["N", 0.8333, 1.0, 0.1283], ["N", 0.6667, 0.1667, 0.1283], ["N", 0.8333, 0.5, 0.1283], ["N", 0.0, 0.8333, 0.1283], ["N", 1.0, 0.3333, 0.1283], ["Ga", 0.1667, 0.6667, 0.1714], ["Ga", 0.3333, 1.0, 0.1714], ["Ga", 0.1667, 0.1667, 0.1714], ["Ga", 0.3333, 0.5, 0.1714], ["Ga", 0.5, 0.8333, 0.1714], ["Ga", 0.5, 0.3333, 0.1714], ["Ga", 0.6667, 0.6667, 0.1714], ["Ga", 0.8333, 1.0, 0.1714], ["Ga", 0.6667, 0.1667, 0.1714], ["Ga", 0.8333, 0.5, 0.1714], ["Ga", 0.0, 0.8333, 0.1714], ["Ga", 1.0, 0.3333, 0.1714], ["N", 0.0, 0.5, 0.1855], ["N", 0.1667, 0.8333, 0.1855], ["N", 0.0, 0.0, 0.1855], ["N", 0.1667, 0.3333, 0.1855], ["N", 0.3333, 0.6667, 0.1855], ["N", 0.3333, 0.1667, 0.1855], ["N", 0.5, 0.5, 0.1855], ["N", 0.6667, 0.8333, 0.1855], ["N", 0.5, 0.0, 0.1855], ["N", 0.6667, 0.3333, 0.1855], ["N", 0.8333, 0.6667, 0.1855], ["N", 0.8333, 0.1667, 0.1855], ["Ga", 0.0, 0.5, 0.2285], ["Ga", 0.1667, 0.8333, 0.2285], ["Ga", 0.0, 0.0, 0.2285], ["Ga", 0.1667, 0.3333, 0.2285], ["Ga", 0.3333, 0.6667, 0.2285], ["Ga", 0.3333, 0.1667, 0.2285], ["Ga", 0.5, 0.5, 0.2285], ["Ga", 0.6667, 0.8333, 0.2285], ["Ga", 0.5, 0.0, 0.2285], ["Ga", 0.6667, 0.3333, 0.2285], ["Ga", 0.8333, 0.6667, 0.2285], ["Ga", 0.8333, 0.1667, 0.2285], ["N", 0.1667, 0.6667, 0.2426], ["N", 0.3333, 1.0, 0.2426], ["N", 0.1667, 0.1667, 0.2426], ["N", 0.3333, 0.5, 0.2426], ["N", 0.5, 0.8333, 0.2426], ["N", 0.5, 0.3333, 0.2426], ["N", 0.6667, 0.6667, 0.2426], ["N", 0.8333, 1.0, 0.2426], ["N", 0.6667, 0.1667, 0.2426], ["N", 0.8333, 0.5, 0.2426], ["N", 0.0, 0.8333, 0.2426], ["N", 1.0, 0.3333, 0.2426], ["H", 0.3333, 1.0, 0.265], ["H", 0.1667, 0.1667, 0.265], ["H", 0.3333, 0.5, 0.265], ["H", 0.5, 0.8333, 0.265], ["H", 0.6667, 0.6667, 0.265], ["H", 0.6667, 0.1667, 0.265], ["H", 0.8333, 0.5, 0.265], ["H", 0.0, 0.8333, 0.265], ["H", 1.0, 0.3333, 0.265], ["Si", 0.8424, 0.4883, 0.6677], ["N", 0.7927, 0.3936, 0.804], ["O", 0.2015, 0.6942, 0.9155], ["O", 0.3425, 0.9528, 0.7546], ["Si", 0.6256, 0.192, 0.6777], ["O", 0.187, 0.4266, 0.7281], ["O", 0.7076, 0.0932, 0.8423], ["O", 0.2107, 0.3269, 0.9609], ["O", 0.7293, 0.7352, 0.9199], ["O", 0.6602, 0.6285, 0.8668], ["O", 0.3821, 0.6743, 0.75], ["La", 0.6901, 0.612, 0.7038], ["N", 0.3803, 0.1346, 0.8556], ["N", 0.2322, 0.3644, 0.8608], ["Si", 0.8492, 0.7116, 0.935], ["O", 0.9094, 0.2201, 0.8018], ["La", 0.5399, 0.2135, 0.7999], ["O", 0.7769, 0.9626, 0.7993], ["Si", 0.2374, 0.0488, 0.8327], ["O", 0.9753, 0.4837, 0.656], ["O", 0.1368, 0.7785, 0.6584], ["O", 0.8076, 0.4482, 0.8658], ["O", 0.3727, 0.893, 0.8764], ["La", 0.1257, 0.2505, 0.7611], ["O", 0.9227, 0.819, 0.885], ["Si", 0.7998, 0.46, 0.901], ["O", 0.8697, 0.8413, 0.7103], ["O", 0.8448, 0.6548, 0.7476], ["O", 0.2996, 0.427, 0.7907], ["O", 0.7933, 0.626, 0.9646], ["Si", 0.2775, 0.8722, 0.7859], ["O", 0.0925, 0.828, 0.73], ["Si", 0.4461, 0.4295, 0.7843], ["O", 0.9883, 0.8652, 0.9434], ["Si", 0.7487, 0.09, 0.8078], ["Si", 0.7548, 0.7742, 0.8851], ["O", 0.5176, 0.6995, 0.8003], ["O", 0.3759, 0.8457, 0.8074], ["O", 0.5168, 0.216, 0.6978], ["Si", 0.9062, 0.262, 0.9213], ["O", 0.9555, 0.166, 0.8524], ["O", 0.814, 0.6139, 0.6566], ["O", 0.7528, 0.201, 0.6955], ["Si", 0.9433, 0.8215, 0.74], ["O", 0.3883, 0.2867, 0.9262], ["O", 0.2068, 0.6533, 0.7059], ["Si", 0.2127, 0.4492, 0.889], ["N", 0.2072, 0.9585, 0.9065], ["O", 0.0646, 0.367, 0.9069], ["O", 0.4847, 0.5038, 0.9612], ["Si", 0.5066, 0.7645, 0.6765], ["O", 0.226, 0.0639, 0.9653], ["La", 0.807, 0.0279, 0.6938], ["O", 0.1252, 0.9093, 0.8499], ["O", 0.8274, 0.4966, 0.7027], ["Si", 0.8015, 0.0624, 0.8669], ["O", 0.5851, 0.2723, 0.9607], ["Si", 0.8728, 0.5087, 0.8329], ["Si", 0.338, 0.7535, 0.8939], ["Si", 0.3671, 0.0341, 0.8859], ["O", 0.8902, 0.6138, 0.9149], ["O", 0.2234, 0.3877, 0.6581], ["O", 0.832, 0.3561, 0.9193], ["O", 0.1007, 0.0955, 0.882], ["Si", 0.2571, 0.9478, 0.7253], ["O", 0.6401, 0.096, 0.7863], ["Si", 0.8249, 0.9553, 0.7646], ["O", 0.8938, 0.2073, 0.9549], ["O", 0.0546, 0.5338, 0.9623], ["O", 0.6421, 0.7902, 0.6564], ["O", 0.337, 0.4814, 0.9131], ["Si", 0.5266, 0.268, 0.9287], ["O", 0.1658, 0.146, 0.8259], ["Si", 0.1587, 0.9382, 0.9423], ["O", 0.4874, 0.127, 0.9101], ["Si", 0.2998, 0.5842, 0.7198], ["O", 0.5751, 0.8794, 0.7015], ["O", 0.2821, 0.6128, 0.8737], ["O", 0.3081, 0.1474, 0.659], ["O", 0.5063, 0.4848, 0.6562], ["O", 0.5384, 0.4525, 0.8146], ["La", 0.743, 0.7338, 0.8186], ["O", 0.1787, 0.8142, 0.9613], ["La", 0.4714, 0.4044, 0.8659], ["O", 0.0565, 0.4412, 0.7765], ["La", 0.9978, 0.5668, 0.7416], ["N", 0.4264, 0.6007, 0.6955], ["O", 0.4728, 0.7932, 0.9145], ["Si", 0.1121, 0.1979, 0.8548], ["N", 0.9557, 0.9219, 0.7687], ["Si", 0.3519, 0.4001, 0.942], ["O", 0.2579, 0.0915, 0.7179], ["O", 0.9354, 0.1063, 0.6481], ["La", 0.2663, 0.6117, 0.8115], ["Si", 0.4966, 0.8279, 0.9492], ["O", 0.5367, 0.5532, 0.759], ["O", 0.8793, 0.0956, 0.7453], ["Si", 0.1821, 0.6715, 0.9499], ["Si", 0.3622, 0.1947, 0.6918], ["O", 0.3246, 0.9133, 0.6978], ["O", 0.6322, 0.4005, 0.9073], ["N", 0.3693, 0.7516, 0.6567], ["N", 0.7426, 0.8925, 0.8655], ["O", 0.3344, 0.6931, 0.9631], ["Si", 0.3674, 0.4466, 0.6754], ["O", 0.6973, 0.3401, 0.656], ["O", 0.0156, 0.4855, 0.8311], ["O", 0.6204, 0.8138, 0.9628], ["O", 0.8155, 0.1279, 0.8998], ["O", 0.5502, 0.0614, 0.6561], ["Si", 0.0798, 0.9395, 0.8818], ["Si", 0.9374, 0.3782, 0.8017], ["O", 0.4925, 0.9637, 0.9602], ["O", 0.4084, 0.28, 0.7713], ["O", 0.1436, 0.7194, 0.7808], ["O", 0.8917, 0.6582, 0.8284], ["Si", 0.2549, 0.7724, 0.6776], ["Si", 0.5269, 0.697, 0.7651], ["O", 0.6735, 0.8223, 0.7525], ["O", 0.3665, 0.3398, 0.7007], ["O", 0.2682, 0.0048, 0.8012]]}, "structure_after_r2scan": {"lattice_angstrom": [[9.567, 5.524, 0.0], [-9.567, 5.524, 0.0], [0.0, 0.0, 45.464]], "sites_fractional": [["Ga", 0.0001, 0.4977, 0.6159], ["Ga", 0.1617, 0.8291, 0.6189], ["Ga", 0.991, 0.0135, 0.6182], ["Ga", 0.1735, 0.3398, 0.6191], ["Ga", 0.3344, 0.6763, 0.6175], ["Ga", 0.3301, 0.1624, 0.6184], ["Ga", 0.5019, 0.4984, 0.6155], ["Ga", 0.6605, 0.8253, 0.6155], ["Ga", 0.5049, 0.0032, 0.6175], ["Ga", 0.6692, 0.3306, 0.6136], ["Ga", 0.8322, 0.6648, 0.6168], ["Ga", 0.8458, 0.1584, 0.6167], ["N", 0.1641, 0.6656, 0.6026], ["N", 0.3319, 0.9965, 0.6045], ["N", 0.1673, 0.1698, 0.6041], ["N", 0.3379, 0.5081, 0.6032], ["N", 0.5018, 0.8377, 0.6019], ["N", 0.4984, 0.3274, 0.603], ["N", 0.6675, 0.6629, 0.6022], ["N", 0.8222, 0.9871, 0.5998], ["N", 0.678, 0.1674, 0.6028], ["N", 0.8344, 0.5005, 0.6015], ["N", 0.9982, 0.8407, 0.6061], ["N", 0.0053, 0.3329, 0.6035], ["Ga", 0.1669, 0.6668, 0.5601], ["Ga", 0.333, 0.9992, 0.561], ["Ga", 0.1668, 0.1675, 0.5608], ["Ga", 0.3334, 0.5015, 0.5605], ["Ga", 0.5005, 0.8342, 0.5598], ["Ga", 0.499, 0.3321, 0.5599], ["Ga", 0.6671, 0.6666, 0.5597], ["Ga", 0.8318, 0.9982, 0.5586], ["Ga", 0.6686, 0.1658, 0.56], ["Ga", 0.834, 0.5006, 0.5593], ["Ga", 1.0, 0.8352, 0.5615], ["Ga", 0.0011, 0.3333, 0.5604], ["N", 0.0, 0.5, 0.5459], ["N", 0.1667, 0.8333, 0.5459], ["N", 0.0, 0.0, 0.5459], ["N", 0.1667, 0.3333, 0.5459], ["N", 0.3333, 0.6667, 0.5459], ["N", 0.3333, 0.1667, 0.5459], ["N", 0.5, 0.5, 0.5459], ["N", 0.6667, 0.8333, 0.5459], ["N", 0.5, 0.0, 0.5459], ["N", 0.6667, 0.3333, 0.5459], ["N", 0.8333, 0.6667, 0.5459], ["N", 0.8333, 0.1667, 0.5459], ["Ga", 0.0, 0.5, 0.5029], ["Ga", 0.1667, 0.8333, 0.5029], ["Ga", 0.0, 0.0, 0.5029], ["Ga", 0.1667, 0.3333, 0.5029], ["Ga", 0.3333, 0.6667, 0.5029], ["Ga", 0.3333, 0.1667, 0.5029], ["Ga", 0.5, 0.5, 0.5029], ["Ga", 0.6667, 0.8333, 0.5029], ["Ga", 0.5, 0.0, 0.5029], ["Ga", 0.6667, 0.3333, 0.5029], ["Ga", 0.8333, 0.6667, 0.5029], ["Ga", 0.8333, 0.1667, 0.5029], ["N", 0.1667, 0.6667, 0.4888], ["N", 0.3333, 1.0, 0.4888], ["N", 0.1667, 0.1667, 0.4888], ["N", 0.3333, 0.5, 0.4888], ["N", 0.5, 0.8333, 0.4888], ["N", 0.5, 0.3333, 0.4888], ["N", 0.6667, 0.6667, 0.4888], ["N", 0.8333, 1.0, 0.4888], ["N", 0.6667, 0.1667, 0.4888], ["N", 0.8333, 0.5, 0.4888], ["N", 0.0, 0.8333, 0.4888], ["N", 1.0, 0.3333, 0.4888], ["Ga", 0.1667, 0.6667, 0.4458], ["Ga", 0.3333, 1.0, 0.4458], ["Ga", 0.1667, 0.1667, 0.4458], ["Ga", 0.3333, 0.5, 0.4458], ["Ga", 0.5, 0.8333, 0.4458], ["Ga", 0.5, 0.3333, 0.4458], ["Ga", 0.6667, 0.6667, 0.4458], ["Ga", 0.8333, 1.0, 0.4458], ["Ga", 0.6667, 0.1667, 0.4458], ["Ga", 0.8333, 0.5, 0.4458], ["Ga", 0.0, 0.8333, 0.4458], ["Ga", 1.0, 0.3333, 0.4458], ["N", 0.0, 0.5, 0.4317], ["N", 0.1667, 0.8333, 0.4317], ["N", 0.0, 0.0, 0.4317], ["N", 0.1667, 0.3333, 0.4317], ["N", 0.3333, 0.6667, 0.4317], ["N", 0.3333, 0.1667, 0.4317], ["N", 0.5, 0.5, 0.4317], ["N", 0.6667, 0.8333, 0.4317], ["N", 0.5, 0.0, 0.4317], ["N", 0.6667, 0.3333, 0.4317], ["N", 0.8333, 0.6667, 0.4317], ["N", 0.8333, 0.1667, 0.4317], ["Ga", 0.0, 0.5, 0.3886], ["Ga", 0.1667, 0.8333, 0.3886], ["Ga", 0.0, 0.0, 0.3886], ["Ga", 0.1667, 0.3333, 0.3886], ["Ga", 0.3333, 0.6667, 0.3886], ["Ga", 0.3333, 0.1667, 0.3886], ["Ga", 0.5, 0.5, 0.3886], ["Ga", 0.6667, 0.8333, 0.3886], ["Ga", 0.5, 0.0, 0.3886], ["Ga", 0.6667, 0.3333, 0.3886], ["Ga", 0.8333, 0.6667, 0.3886], ["Ga", 0.8333, 0.1667, 0.3886], ["N", 0.1667, 0.6667, 0.3746], ["N", 0.3333, 1.0, 0.3746], ["N", 0.1667, 0.1667, 0.3746], ["N", 0.3333, 0.5, 0.3746], ["N", 0.5, 0.8333, 0.3746], ["N", 0.5, 0.3333, 0.3746], ["N", 0.6667, 0.6667, 0.3746], ["N", 0.8333, 1.0, 0.3746], ["N", 0.6667, 0.1667, 0.3746], ["N", 0.8333, 0.5, 0.3746], ["N", 0.0, 0.8333, 0.3746], ["N", 1.0, 0.3333, 0.3746], ["H", 0.3333, 1.0, 0.3521], ["H", 0.1667, 0.1667, 0.3521], ["H", 0.3333, 0.5, 0.3521], ["H", 0.5, 0.8333, 0.3521], ["H", 0.6667, 0.6667, 0.3521], ["H", 0.6667, 0.1667, 0.3521], ["H", 0.8333, 0.5, 0.3521], ["H", 0.0, 0.8333, 0.3521], ["H", 1.0, 0.3333, 0.3521], ["Ga", 0.9985, 0.4992, 0.0012], ["Ga", 0.1685, 0.835, 0.0039], ["Ga", 0.0128, 0.0041, 0.0007], ["Ga", 0.1691, 0.3368, 0.0002], ["Ga", 0.3346, 0.669, 0.0051], ["Ga", 0.3218, 0.1596, 1.0], ["Ga", 0.4992, 0.5034, 0.0], ["Ga", 0.6639, 0.8323, 0.0005], ["Ga", 0.5023, 0.0009, 0.9993], ["Ga", 0.6543, 0.3272, 0.9976], ["Ga", 0.826, 0.6607, 0.0019], ["Ga", 0.8408, 0.1735, 0.9942], ["N", 0.1652, 0.6676, 0.0162], ["N", 0.3366, 0.0023, 0.0144], ["N", 0.1662, 0.1711, 0.0161], ["N", 0.3326, 0.5022, 0.0154], ["N", 0.5008, 0.8368, 0.0163], ["N", 0.4915, 0.3306, 0.0136], ["N", 0.6635, 0.6677, 0.0154], ["N", 0.8394, 0.0032, 0.0102], ["N", 0.6715, 0.1677, 0.0116], ["N", 0.8269, 0.4916, 0.0136], ["N", 0.9976, 0.8307, 0.014], ["N", 0.0008, 0.3335, 0.0134], ["Ga", 0.1661, 0.6661, 0.0585], ["Ga", 0.3354, 0.0015, 0.0574], ["Ga", 0.1671, 0.1678, 0.058], ["Ga", 0.3333, 0.4994, 0.0577], ["Ga", 0.5006, 0.8346, 0.0581], ["Ga", 0.499, 0.3331, 0.0565], ["Ga", 0.6653, 0.6666, 0.0576], ["Ga", 0.8343, 0.0016, 0.0556], ["Ga", 0.6684, 0.1674, 0.0555], ["Ga", 0.8317, 0.4976, 0.0568], ["Ga", 0.9989, 0.833, 0.0576], ["Ga", 0.9998, 0.3324, 0.0564], ["N", 0.0, 0.5, 0.0712], ["N", 0.1667, 0.8333, 0.0712], ["N", 0.0, 0.0, 0.0712], ["N", 0.1667, 0.3333, 0.0712], ["N", 0.3333, 0.6667, 0.0712], ["N", 0.3333, 0.1667, 0.0712], ["N", 0.5, 0.5, 0.0712], ["N", 0.6667, 0.8333, 0.0712], ["N", 0.5, 0.0, 0.0712], ["N", 0.6667, 0.3333, 0.0712], ["N", 0.8333, 0.6667, 0.0712], ["N", 0.8333, 0.1667, 0.0712], ["Ga", 0.0, 0.5, 0.1143], ["Ga", 0.1667, 0.8333, 0.1143], ["Ga", 0.0, 0.0, 0.1143], ["Ga", 0.1667, 0.3333, 0.1143], ["Ga", 0.3333, 0.6667, 0.1143], ["Ga", 0.3333, 0.1667, 0.1143], ["Ga", 0.5, 0.5, 0.1143], ["Ga", 0.6667, 0.8333, 0.1143], ["Ga", 0.5, 0.0, 0.1143], ["Ga", 0.6667, 0.3333, 0.1143], ["Ga", 0.8333, 0.6667, 0.1143], ["Ga", 0.8333, 0.1667, 0.1143], ["N", 0.1667, 0.6667, 0.1283], ["N", 0.3333, 1.0, 0.1283], ["N", 0.1667, 0.1667, 0.1283], ["N", 0.3333, 0.5, 0.1283], ["N", 0.5, 0.8333, 0.1283], ["N", 0.5, 0.3333, 0.1283], ["N", 0.6667, 0.6667, 0.1283], ["N", 0.8333, 1.0, 0.1283], ["N", 0.6667, 0.1667, 0.1283], ["N", 0.8333, 0.5, 0.1283], ["N", 0.0, 0.8333, 0.1283], ["N", 1.0, 0.3333, 0.1283], ["Ga", 0.1667, 0.6667, 0.1714], ["Ga", 0.3333, 1.0, 0.1714], ["Ga", 0.1667, 0.1667, 0.1714], ["Ga", 0.3333, 0.5, 0.1714], ["Ga", 0.5, 0.8333, 0.1714], ["Ga", 0.5, 0.3333, 0.1714], ["Ga", 0.6667, 0.6667, 0.1714], ["Ga", 0.8333, 1.0, 0.1714], ["Ga", 0.6667, 0.1667, 0.1714], ["Ga", 0.8333, 0.5, 0.1714], ["Ga", 0.0, 0.8333, 0.1714], ["Ga", 1.0, 0.3333, 0.1714], ["N", 0.0, 0.5, 0.1855], ["N", 0.1667, 0.8333, 0.1855], ["N", 0.0, 0.0, 0.1855], ["N", 0.1667, 0.3333, 0.1855], ["N", 0.3333, 0.6667, 0.1855], ["N", 0.3333, 0.1667, 0.1855], ["N", 0.5, 0.5, 0.1855], ["N", 0.6667, 0.8333, 0.1855], ["N", 0.5, 0.0, 0.1855], ["N", 0.6667, 0.3333, 0.1855], ["N", 0.8333, 0.6667, 0.1855], ["N", 0.8333, 0.1667, 0.1855], ["Ga", 0.0, 0.5, 0.2285], ["Ga", 0.1667, 0.8333, 0.2285], ["Ga", 0.0, 0.0, 0.2285], ["Ga", 0.1667, 0.3333, 0.2285], ["Ga", 0.3333, 0.6667, 0.2285], ["Ga", 0.3333, 0.1667, 0.2285], ["Ga", 0.5, 0.5, 0.2285], ["Ga", 0.6667, 0.8333, 0.2285], ["Ga", 0.5, 0.0, 0.2285], ["Ga", 0.6667, 0.3333, 0.2285], ["Ga", 0.8333, 0.6667, 0.2285], ["Ga", 0.8333, 0.1667, 0.2285], ["N", 0.1667, 0.6667, 0.2426], ["N", 0.3333, 1.0, 0.2426], ["N", 0.1667, 0.1667, 0.2426], ["N", 0.3333, 0.5, 0.2426], ["N", 0.5, 0.8333, 0.2426], ["N", 0.5, 0.3333, 0.2426], ["N", 0.6667, 0.6667, 0.2426], ["N", 0.8333, 1.0, 0.2426], ["N", 0.6667, 0.1667, 0.2426], ["N", 0.8333, 0.5, 0.2426], ["N", 0.0, 0.8333, 0.2426], ["N", 1.0, 0.3333, 0.2426], ["H", 0.3333, 1.0, 0.265], ["H", 0.1667, 0.1667, 0.265], ["H", 0.3333, 0.5, 0.265], ["H", 0.5, 0.8333, 0.265], ["H", 0.6667, 0.6667, 0.265], ["H", 0.6667, 0.1667, 0.265], ["H", 0.8333, 0.5, 0.265], ["H", 0.0, 0.8333, 0.265], ["H", 1.0, 0.3333, 0.265], ["Si", 0.8357, 0.4869, 0.6679], ["N", 0.7765, 0.3885, 0.8039], ["O", 0.188, 0.6917, 0.9155], ["O", 0.3313, 0.9597, 0.755], ["Si", 0.6214, 0.1916, 0.6776], ["O", 0.1839, 0.4253, 0.7289], ["O", 0.6929, 0.0901, 0.8416], ["O", 0.1961, 0.3263, 0.9611], ["O", 0.7076, 0.7242, 0.9198], ["O", 0.6428, 0.6256, 0.8665], ["O", 0.3741, 0.6777, 0.7497], ["La", 0.6817, 0.6114, 0.704], ["N", 0.3614, 0.1313, 0.8564], ["N", 0.2179, 0.3604, 0.8613], ["Si", 0.8257, 0.6981, 0.9347], ["O", 0.8985, 0.2211, 0.8015], ["La", 0.5241, 0.2065, 0.7972], ["O", 0.7689, 0.9644, 0.799], ["Si", 0.2198, 0.0467, 0.8334], ["O", 0.9679, 0.4817, 0.6558], ["O", 0.1323, 0.7782, 0.6581], ["O", 0.7828, 0.4403, 0.8654], ["O", 0.3527, 0.8891, 0.8765], ["La", 0.1139, 0.2488, 0.763], ["O", 0.9036, 0.8127, 0.8853], ["Si", 0.7794, 0.4513, 0.9007], ["O", 0.8617, 0.8424, 0.7095], ["O", 0.836, 0.6566, 0.7465], ["O", 0.2874, 0.4315, 0.7918], ["O", 0.7727, 0.6125, 0.9646], ["Si", 0.2639, 0.8768, 0.7861], ["O", 0.0833, 0.8287, 0.729], ["Si", 0.4305, 0.4289, 0.7849], ["O", 0.9639, 0.8504, 0.9437], ["Si", 0.7377, 0.0903, 0.8074], ["Si", 0.7363, 0.7703, 0.8852], ["O", 0.5057, 0.7034, 0.8005], ["O", 0.3655, 0.854, 0.8072], ["O", 0.5123, 0.2119, 0.6983], ["Si", 0.892, 0.2587, 0.921], ["O", 0.9396, 0.1659, 0.8523], ["O", 0.8094, 0.6134, 0.6565], ["O", 0.752, 0.2039, 0.6944], ["Si", 0.9352, 0.8238, 0.7394], ["O", 0.3688, 0.2762, 0.9283], ["O", 0.1979, 0.6485, 0.7054], ["Si", 0.1993, 0.446, 0.8893], ["N", 0.1871, 0.9555, 0.9073], ["O", 0.05, 0.3664, 0.9068], ["O", 0.4722, 0.5011, 0.9609], ["Si", 0.5007, 0.7653, 0.6767], ["O", 0.1802, 0.0471, 0.9684], ["La", 0.8006, 0.0273, 0.6936], ["O", 0.1078, 0.9061, 0.8505], ["O", 0.8178, 0.4927, 0.7027], ["Si", 0.7858, 0.06, 0.8666], ["O", 0.5679, 0.2629, 0.9613], ["Si", 0.8533, 0.5033, 0.8328], ["Si", 0.3239, 0.7512, 0.8939], ["Si", 0.3476, 0.0302, 0.8865], ["O", 0.8707, 0.6054, 0.9141], ["O", 0.2206, 0.3849, 0.6581], ["O", 0.8141, 0.3492, 0.9187], ["O", 0.0779, 0.0897, 0.8826], ["Si", 0.2481, 0.9481, 0.7249], ["O", 0.6318, 0.0949, 0.7846], ["Si", 0.8163, 0.9557, 0.7645], ["O", 0.8823, 0.2066, 0.9547], ["O", 0.0441, 0.5342, 0.9621], ["O", 0.6367, 0.793, 0.6564], ["O", 0.3233, 0.4766, 0.9134], ["Si", 0.5091, 0.261, 0.9293], ["O", 0.1462, 0.1418, 0.8264], ["Si", 0.1336, 0.9289, 0.9427], ["O", 0.4689, 0.1206, 0.9106], ["Si", 0.293, 0.5827, 0.7201], ["O", 0.5681, 0.8798, 0.7016], ["O", 0.2691, 0.6099, 0.874], ["O", 0.3102, 0.1516, 0.6584], ["O", 0.5035, 0.4896, 0.6558], ["O", 0.5231, 0.4465, 0.8146], ["La", 0.7313, 0.7365, 0.819], ["O", 0.1691, 0.8142, 0.9612], ["La", 0.4576, 0.4002, 0.8652], ["O", 0.0433, 0.4441, 0.7768], ["La", 0.9895, 0.5692, 0.7415], ["N", 0.4204, 0.6008, 0.6955], ["O", 0.461, 0.793, 0.9139], ["Si", 0.095, 0.1949, 0.8555], ["N", 0.948, 0.924, 0.7679], ["Si", 0.3375, 0.3962, 0.9423], ["O", 0.2494, 0.0908, 0.7162], ["O", 0.9318, 0.1037, 0.648], ["La", 0.2537, 0.618, 0.8114], ["Si", 0.4878, 0.8271, 0.9486], ["O", 0.5243, 0.5536, 0.7599], ["O", 0.8702, 0.0955, 0.7449], ["Si", 0.1728, 0.6712, 0.9499], ["Si", 0.3603, 0.1961, 0.6915], ["O", 0.3177, 0.9098, 0.6983], ["O", 0.6127, 0.3935, 0.9079], ["N", 0.3643, 0.7523, 0.6564], ["N", 0.7274, 0.89, 0.8655], ["O", 0.3258, 0.6932, 0.9627], ["Si", 0.365, 0.448, 0.6755], ["O", 0.6902, 0.3395, 0.6558], ["O", 0.999, 0.4849, 0.8314], ["O", 0.6121, 0.8136, 0.9622], ["O", 0.8008, 0.1246, 0.8997], ["O", 0.5467, 0.0615, 0.6557], ["Si", 0.0597, 0.9351, 0.8822], ["Si", 0.924, 0.3782, 0.8019], ["O", 0.4846, 0.9632, 0.9597], ["O", 0.3865, 0.2794, 0.7707], ["O", 0.1323, 0.7236, 0.7806], ["O", 0.8743, 0.6535, 0.8281], ["Si", 0.2486, 0.7704, 0.6778], ["Si", 0.5168, 0.6991, 0.7655], ["O", 0.6651, 0.8213, 0.7527], ["O", 0.3707, 0.3437, 0.7003], ["O", 0.2499, 0.0059, 0.8014]]}, "definitions": "The barrier for holes is the channel's valence edge less the insulator's, and that for electrons is the insulator's conduction edge less the channel's. By our own rule, the glass's valence edge passes over one filled level for every 20 anions, which in oxides usually puts it 0.2 to 0.7 eV under the highest, and with nitrogen can put it further. Its conduction edge passes over up to as many empty levels that are spread over fewer than ten atoms.", "run_times": ["r²SCAN and HSE06 on the channel's crystal (4 atoms): 11 s on 16 vCPUs (Intel Xeon).", "melt, quench and vibrations of the glass with PET-MAD, 6 runs (112 atoms): 2,209 to 2,926 s each on 4 vCPUs (AMD EPYC).", "r²SCAN relaxation of the glass in the DFT code, 6 runs (112 atoms): 128 to 378 s each on 16 vCPUs (AMD EPYC, Intel Xeon).", "levels of the glass in the DFT code, once with HSE06 and twice with dielectric-dependent PBE0, 6 runs (112 atoms): 214 to 426 s each on 16 vCPUs (AMD EPYC).", "melt and quench of the insulator on the channel with PET-MAD, 10 runs (289 atoms): 1,390 to 3,757 s each on 16 vCPUs (AMD EPYC).", "r²SCAN relaxation of the stack in the DFT code, 10 runs (379 atoms): 383 to 1,233 s each on 16 vCPUs (AMD EPYC, Intel Xeon)."]}